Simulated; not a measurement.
{"formula": "TlAg2AsS4", "space_group": "I222", "property": "refractive index and optical absorption", "method": {"name": "r²SCAN by independent particles, moved to HSE06's gap, without excitons, local fields, phonons or spin–orbit coupling", "program": "dft", "known_error": "In our tests on 54 crystals with direct gaps over 1.2 eV, it missed the refractive index measured below the gap by 3% on average, while Abbe numbers were about a quarter too high, and absorption near the edge was often only half the measured."}, "notes": ["Local fields, which are strong in a molecule or a molecular ion, would lower the index most along its bonds, and can halve the birefringence. If p, d or f levels of Tl form a band edge, spin–orbit coupling mixes them, which can brighten a weak or forbidden transition, though not one that parity forbids.", "The onsets share the error of HSE06's gap. In our tests on 80 compounds of Cu or Ag, HSE06 missed the measured gap by 0.35 eV on average, and was usually too narrow.", "Coordinates of k are in the reciprocal axes of the conventional cell.", "The remaining notes are on the crystal's structure and ground state.", "r²SCAN puts Cu's and Ag's filled d levels too high, so such a compound's gap is typically 0.6 to 1.1 eV too narrow, and can close."], "caution": "Some of these results are doubtful; see the notes after them.", "values": {"refractive_index_at_long_wavelengths": 2.57, "electronic_permittivity": 6.59, "refractive_index_at_589_nm": 2.79, "refractive_index_at_589_nm_by_polarisation": {"along a": 2.84, "along b": 2.84, "along c": 2.69}, "birefringence_at_long_wavelengths": 0.135, "birefringence_at_589_nm": 0.156, "abbe_number": null, "onset_of_direct_absorption_at_1_per_μm_eV": 2.47, "onset_above_band_gap_eV": 0.8, "onset_of_direct_absorption_at_10_per_μm_eV": 2.97, "direct_absorption_at_589_nm_per_μm": 0.061, "efficiency_of_an_ideal_solar_cell_0.5_μm_thick_by_direct_absorption_percent": 9.0}, "structure": {"cell": {"a": 6.71, "b": 6.933, "c": 8.214}, "sites": [["Tl", "2a", 0, 0, 0], ["Ag", "4j", 0, 0.5, 0.1972], ["As", "2c", 0, 0, 0.5], ["S", "8k", 0.1882, 0.1866, 0.3502]], "relaxed_in": "r²SCAN", "starting_structure": "a calculated one from the Alexandria database"}, "ground_state": {"method": "r²SCAN", "program": "dft", "energy_above_hull_meV_per_atom": 0, "magnetic_order": "none"}, "notes_on_the_results": {"notes": ["Every transition is moved up by 0.73 eV, which makes the least direct gap 1.89 eV, as in HSE06. The band gap in HSE06 is 1.67 eV, and without phonons nothing is absorbed between the two.", "The transition across r²SCAN's least direct gap, at the zone-boundary point k = (0, 0, 1), is weak: its Kane energy 2|p|²/m is 0.01 eV, as a mean over polarisations (0.00 along a, 0.00 along b and 0.04 along c). The first transition at that point whose mean Kane energy is 1 eV or more lies 1.27 eV higher.", "Direct absorption that is under 1 per μm, but can still matter in a thick piece, begins at the least direct gap of 1.89 eV.", "The polarisations' onsets lie close together: their spread, from where one reaches 1 per μm to where all do, is 0.04 eV.", "Up to 9 eV, the mean ε₂, smoothed by 0.1 eV, has peaks of 9.6 at 5.5 eV and 6.8 at 7.9 eV.", "Light of 589 nm lies above the direct gap, so the index there is the real part of a complex one, which we haven't tested and which can change fast with the wavelength. The mean index rises by 0.2519 from 656 to 486 nm, for an Abbe number of 7.1, which doesn't count, since the crystal absorbs at or near those wavelengths.", "Sunlight (AM1.5G) offers 23.3 mA/cm² above the band gap of 1.67 eV, of which a film 500 nm thick on a mirror, with no reflection at its front, absorbs 7.2 by direct transitions. With only the radiative loss of a perfect absorber with that gap, a film's efficiency would be 9.0%."]}, "run_times": {"this_property": ["HSE06 single point with band energies (8 atoms, 96 k-points, bands at 4 k-points): 18 s on 16 vCPUs (AMD EPYC).", "r²SCAN single point with independent-particle optics (8 atoms, 192 k-points, 48-point k-mesh for the optics, 81 bands, k·p interpolation between the k-points): 38 s on 4 vCPUs (AMD EPYC).", "r²SCAN single point with independent-particle optics (8 atoms, 192 k-points, 1 k-point for the optics, 13 empty bands): 19 s on 4 vCPUs (AMD EPYC).", "Together these used 8.6 vCPU-minutes."]}}